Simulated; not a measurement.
{"formula": "Sc2Fe5CoB2", "space_group": "P4/mbm", "property": "magnetic ground state among collinear orders", "method": {"name": "r²SCAN", "program": "dft", "known_error": "On metals of V to Ni other than oxides and halides in our tests, it told rightly whether a magnet has a net moment or is an antiferromagnet in 82 of 96, made strong magnets' net moments 14% too large on average, and gave moments to 13 of 22 that have no magnetic order. Its competing phases and elements may have used any of our builds. Put on one zero, their energies agreed within 0.13 meV per atom in nine of ten, but about one magnetic run in fifty ended in another state."}, "notes": ["The moments are spins alone, and a site's is that within a sphere whose radius is about 0.4 of its atom's shortest bond.", "A label such as Fe1 counts that element's sites, in the structure's order.", "Moments that are too large can reverse the polarisation's sign, as they do in iron.", "r²SCAN puts the magnetic metals Cr, Fe and Co too low in energy beside many of their compounds, so one that has been made can seem unstable, most of all where that element is among its competing phases.", "In our tests r²SCAN made most magnetic metals' net moments too large, a few by over half. A weak moment can be several times too large, and even a large one may not be real."], "caution": "Some of these results are doubtful; see the notes after them.", "values": {"magnetic_order": "ferromagnetic", "kind_of_order_is_decided_in_this_method": true, "net_moment_μB_per_formula_unit": 10.79, "magnetisation_T": 1.08, "site_moments_μB": {"Sc": -0.38, "Fe1": 1.49, "Fe2": 2.41, "Co": 1.89, "B": -0.18}, "spin_polarisation_at_fermi_level_percent": -43, "list_of_orders": [{"order": "parallel spins", "energy_meV_per_magnetic_atom": 0}, {"order": "parallel spins (2.4 μB on only 4/5 of the Fe)", "energy_meV_per_magnetic_atom": 6.7}, {"order": "spins opposed in none of the Co–Fe2 pairs at 2.46 Å, half of the Fe1–Fe2 pairs at 2.58 Å and all of the Fe2–Fe2 pairs at 2.74 Å", "energy_meV_per_magnetic_atom": 30}]}, "structure": {"cell": {"a": 8.685, "c": 3.082}, "sites": [["Sc", "4g", 0.1713, 0.6713, 0], ["Fe", "2c", 0, 0.5, 0.5], ["Fe", "8j", 0.066, 0.2107, 0.5], ["Co", "2a", 0, 0, 0], ["B", "4g", 0.377, 0.877, 0]], "relaxed_in": "r²SCAN", "starting_structure": "a calculated one from the Alexandria database"}, "ground_state": {"method": "r²SCAN", "program": "dft", "energy_above_hull_meV_per_atom": 177}, "notes_on_the_results": {"notes": ["By their coarse meshes of k-points, the list's energies can be several meV off.", "The polarisation is averaged over about 0.1 eV, and is negative since it favours the minority spin.", "The opposed moments on Sc are too small to count in the order's name, and over 0.5 μB they would make it ferrimagnetic.", "This is the lowest state found from 24 collinear starts. The list's distances and energies, per Fe or Co atom, are from rougher runs with fewer k-points, on the structure relaxed from parallel spins. With the two compared states relaxed and with the full k-points, the best other state lies 24 meV per Fe or Co atom higher. The list leaves out further states, from +39 up."]}}